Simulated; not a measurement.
{"formula": "Y2ScMg3", "space_group": "P4/mmm", "property": "a calculation that gave no result", "of": {"calculation": "magnetocrystalline anisotropy", "settings": {"functional": "r2SCAN", "self-consistent": false}}, "method": {"name": "magnetocrystalline anisotropy, for the crystal as relaxed in r²SCAN", "program": "dft"}, "caution": "The crystal's structure or ground state is in some doubt; see the notes after the results.", "structure": {"cell": {"a": 3.739, "c": 11.271}, "sites": [["Y", "2g", 0, 0, 0.3266], ["Sc", "1a", 0, 0, 0], ["Mg", "1d", 0.5, 0.5, 0.5], ["Mg", "2h", 0.5, 0.5, 0.1511]], "relaxed_in": "r²SCAN", "starting_structure": "a calculated one from the Alexandria database"}, "ground_state": {"method": "r²SCAN", "program": "dft", "energy_above_hull_meV_per_atom": 9, "magnetic_order": "ferromagnetic"}, "notes_on_the_results": {"notes": ["The anisotropy is not settled, since the spins' response to spin–orbit coupling could not be solved.", "The remaining notes are on the crystal's structure and ground state.", "DFT often gives a metal weak moments that the real one lacks, so this one's may not be real."]}, "run_times": {"this_calculation": ["r²SCAN single point with force-theorem magnetic anisotropy, stopped by an error (6 atoms, 288 k-points, spin-polarised): 25 s on 16 vCPUs (AMD EPYC)."]}}